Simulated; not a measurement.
{"formula": "La6RuRhIn2", "space_group": "R-3", "property": "Mössbauer parameters", "of": {"nucleus": "99Ru"}, "method": {"name": "r²SCAN", "program": "dft", "known_error": "In our tests its isomer shifts missed 11 measured ones by 0.06 mm/s on average, of a range of 1.9."}, "notes": ["The parameters are for atoms at rest. Velocities are for the γ ray of 89.4 keV. The coupling is eQVzz, for the excited level's tabulated quadrupole moment Q of +231 mb (Stone, IAEA, INDC(NDS)-0833, 2021).", "The isomer shift is against Ru metal, from the density at the nucleus by a straight line that is fitted to the measured shifts of 11 sites. Four of those are complex ions, which we calculated in salts of our own choice. We haven't compared this nucleus's calculated couplings with measured ones.", "Spin–orbit coupling is left out, which can move the gradients at and beside In. In our tests it moved some heavy elements' by next to nothing, and Bi's in Bi₂Se₃ by over half."], "values": {"sites": {"Ru": {"isomer_shift_mm_per_s": 0.38, "quadrupole_coupling_mm_per_s": 0.07, "Vzz_1e21_V_per_m2": 0.92, "asymmetry": 0, "Vzz_axis": "along c"}}}, "structure": {"cell": {"a": 7.817, "c": 18.498}, "sites": [["La", "18f", 0.0037, 0.4324, 0.7497], ["Ru", "3a", 0, 0, 0], ["Rh", "3b", 0, 0, 0.5], ["In", "6c", 0, 0, 0.2507]], "relaxed_in": "r²SCAN", "starting_structure": "a calculated one from the Alexandria database"}, "ground_state": {"method": "r²SCAN", "program": "dft", "energy_above_hull_meV_per_atom": 58, "magnetic_order": "none"}, "notes_on_the_results": {"notes": ["By Löwdin's projections, Ru's d orbitals hold 7.57 electrons, and dxy + dx²−y² − (dxz + dyz)/2 − dz² is −0.02, with z along the axis of Vzz. These counts move charge from anions to cations, so they compare only between sites with like neighbours, and to about 0.03 electron. A positive imbalance makes Vzz more positive, but uneven p orbitals, which aren't counted, often outweigh it.", "The remaining notes are on the crystal's structure and ground state.", "The crystal's relaxation began in space group P-1 with 10 atoms in the primitive cell, and ended within 0.03 Å of the higher symmetry of space group R-3."]}, "run_times": {"this_property": ["r²SCAN single point with electric field gradients, 2 runs (10 atoms): 15 s (640 k-points) and 33 s (11×11×11 k-mesh) on 16 vCPUs (AMD EPYC).", "r²SCAN single point (10 atoms, 324 k-points): 17 s on 16 vCPUs (AMD EPYC).", "Together these used 17 vCPU-minutes."]}}